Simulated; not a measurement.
{"formula": "Rb3KRu2O8", "space_group": "P-3m1", "property": "relaxed structure and formation energy", "method": {"name": "r²SCAN", "program": "dft", "known_error": "On oxides and halides in our tests, it missed measured formation enthalpies by 0.07 eV per atom and volumes by 1% on average. Its competing phases and elements may have used any of our builds. Put on one zero, their energies agreed within 0.13 meV per atom in nine of ten, but about one magnetic run in fifty ended in another state."}, "notes": ["A learned potential took the relaxation's first steps, and DFT finished it. No distortion of lower symmetry was looked for, except any that an order of spins or orbitals brings, so the crystal may be unstable against one.", "The hull is built from a list of measured and predicted phases of these elements, in the same method. Most of those were relaxed by a learned potential and then loosely by DFT, which in a few left the potential's cell as it was.", "In our tests the cohesive energies of 22 transition metals missed by 0.4 eV per atom on average, and a compound carries its elements' errors in proportion.", "A label such as Rb1 counts that element's sites, in the structure's order.", "The formation energy is relative to bcc Rb, bcc K, hcp Ru and O₂ molecules.", "Our list of phases has no other structure of this formula, so none was compared.", "Its gap is called direct or indirect in the zone of the magnetic cell, which is twice as large as the crystal's primitive cell and folds its bands.", "The calculation leaves out spin–orbit coupling, which is strong on Ru, and can change or remove the moments, and with them the order and any gap.", "r²SCAN can choose the wrong magnetic order, or give one to a crystal that really has none."], "caution": "Some of these results are doubtful; see the notes after them.", "values": {"formation_energy_eV_per_atom": -1.475, "energy_above_hull_meV_per_atom": 8, "cohesive_energy_eV_per_atom": 4.22, "band_gap_eV": 1.3, "gap_is_direct": false, "least_direct_gap_eV": 1.35, "density_g_per_cm3": 3.8, "volume_Å3_per_atom": 19.52, "magnetic_order": "antiferromagnetic", "kind_of_order_is_decided_in_this_method": true, "net_moment_μB_per_formula_unit": 0.0, "dimensions_of_bonding": 3, "is_polar": false, "nearest_neighbours_Å": {"Ru–O": 1.74, "K–O": 2.6, "Rb–O": 2.7}, "neighbours": {"Rb1": "12 O (6 at 3.06 and 6 at 3.61 Å)", "Rb2": "10 O (1 at 2.70, 6 at 3.16 and 3 at 3.36 Å)", "K": "6 O at 2.60 Å [KO₆ octahedron, angles 82 to 98°]", "Ru": "4 O (1 at 1.74 and 3 at 1.78 Å) [RuO₄ tetrahedron, angles 105 to 113°]", "O1": "1 Ru at 1.74 Å and 4 Rb (1 at 2.70 and 3 at 3.61 Å)", "O2": "1 Ru at 1.78 Å, 1 K at 2.60 Å and 4 Rb (1 at 3.06, 2 at 3.16 and 1 at 3.36 Å)"}, "shortest_distances_of_other_pairs_Å": {"Rb–Ru": 3.64, "Rb–K": 3.81}, "lowest_mixture_of_other_formulas": [{"formula": "Rb2RuO4", "space_group": "Pnma", "share_of_atoms": 0.75, "formation_energy_eV_per_atom": -1.476, "structure_is_from": "the Materials Project"}, {"formula": "K2RuO4", "space_group": "P2_1/c", "share_of_atoms": 0.25, "formation_energy_eV_per_atom": -1.506, "structure_is_by_analogy": true}], "energy_above_that_mixture_meV_per_atom": 8}, "structure": {"cell": {"a": 6.249, "c": 8.082}, "sites": [["Rb", "1a", 0, 0, 0], ["Rb", "2d", "1/3", "2/3", 0.3466], ["K", "1b", 0, 0, 0.5], ["Ru", "2d", "1/3", "2/3", 0.7971], ["O", "2d", "1/3", "2/3", 0.0129], ["O", "6i", 0.1823, 0.8177, 0.7102]], "relaxed_in": "r²SCAN", "before_relaxation": {"source": "a calculated one from the Alexandria database", "space_group": "P-3m1", "cell": {"a": 6.414, "c": 8.235}, "sites": [["Rb", "1a", 0, 0, 0], ["Rb", "2d", "1/3", "2/3", 0.3376], ["K", "1b", 0, 0, 0.5], ["Ru", "2d", "1/3", "2/3", 0.7919], ["O", "2d", "1/3", "2/3", 0.007], ["O", "6i", 0.1831, 0.8169, 0.7078]]}}, "notes_on_the_results": {"notes": ["Without a U, the gap in r²SCAN of a compound with moments on an open d shell can be several times too narrow."]}, "run_times": {"relaxation_and_ground_state": ["The learned potential PET-MAD, first guess at the structure, which DFT may not use (14 atoms): 11 s on 4 vCPUs (AMD EPYC).", "r²SCAN single point, 8 runs: from 4 s (14 atoms, 36 k-points, light settings) to 9 s (14 atoms, 144 k-points, spin-polarised) on 4 vCPUs (AMD EPYC), summing to 52 s.", "r²SCAN single point, 6 runs (28 atoms, spin-polarised): from 10 s (18 k-points, light settings) to 31 s (72 k-points) on 16 vCPUs, summing to 1.9 min.", "r²SCAN relaxation (14 atoms, 36 k-points, spin-polarised, 5 steps): 5 s on 16 vCPUs (AMD EPYC).", "r²SCAN single point with band energies, 3 runs (28 atoms, 72 k-points, spin-polarised): from 35 s (bands at 62 k-points) to 41 s (bands at 15 k-points) on 16 vCPUs, summing to 1.9 min.", "Together these used 67 vCPU-minutes."]}}